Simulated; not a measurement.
{"conductor": "Ir (fcc)", "boundary": "Σ9 (114)[1-10] symmetric tilt boundary", "disorientation_deg": 38.9, "guest": "F", "series": ["The resistance that guests add to the Σ9 (114)[1-10] symmetric tilt boundary of Ir (fcc)", "The resistance that F adds to conductors' grain boundaries"], "method": "Landauer transmission at zero bias between two semi-infinite perfect crystals, from plane-wave PAW DFT in our DFT code, in r²SCAN, PBEsol, LAK (the meta-GGA of Lebeda, Aschebrock and Kümmel) and PBEsol+SOC (with spin–orbit coupling), all on one structure. The junction's potential comes from a slab of 117 atoms, with about 15 Å or more of each crystal, k-points that span 38 Å or more, a Gaussian smearing of 0.1 eV and no search for lower electronic states. Each crystal's potential comes from a bulk run of its own. The plane waves fade out smoothly around 570 eV in r²SCAN, 510 eV in PBEsol, 570 eV in LAK and 510 eV in PBEsol+SOC. The conductance per area, G, is averaged over the electrons' energies at 300 K, with the atoms at rest, and is summed over 506 inequivalent k-points in r²SCAN, which the program refined. With G₁ and G₂ the perfect crystals' ballistic conductances, the specific resistance is 1/G − (1/G₁ + 1/G₂)/2, a formula that takes the arriving electrons' directions to be randomised. 1 fΩ m² is 10⁻¹⁵ Ω m². Those sizes and methods are of the cell with 3.19 guests per nm². The clean boundary has the same cutoffs, in its own repeat.", "structure_found_by": "The clean boundary is flat, ordered and at 0 K. 18,417 trials on interatomic potentials, ranked by the learned potential PET-MAD, proposed its forms. r²SCAN relaxed the best in a periodic bicrystal, whose boundaries are about 12 Å apart, and this is the lowest that ended soundly, or the simplest that ties with it. It was then set between two perfect crystals at r²SCAN's lattice, which were held at the offset of that bicrystal's grains, and r²SCAN relaxed the 23 Å between them again, in a slab with about 7 Å or more of each. At 0.8 guests per nm², a learned potential proposed the guest's sites, r²SCAN relaxed 8 of them, and the lowest sound one was taken. Each denser cell starts from that site in a smaller repeat, with no new search, so it needn't be the lowest form at its coverage, and whether it would form wasn't calculated. Every cell was relaxed as a bicrystal with guests at one of its two boundaries, whose grains could part and slide, and then between perfect crystals as the clean one was. The guests are an ordered array, and not a random one. The dilute guest had no moment over 0.1 μB, so no cell has spin.", "tests": "On 15 ordered grain boundaries in 11 conductors, 25 Å of each crystal in the slab changed the resistance by at most 0.5%. Relaxing a region about 10 Å thicker around each of those boundaries changed its resistance by at most 2%. As a second code, SIESTA with TBtrans repeated 200 of our smaller ordered boundaries in PBEsol, on the same structures and by the same formula. Of those, 95 had a guest, and 183 were drawn at random. It gave no result on 2 more. Our DFT code's whole resistance differed from SIESTA's by a median 1.3%, and by at most 20%. In seven null tests, in which the guest was the host's own atom in a shaken supercell, the resistance came within 1.5% of the clean boundary's, and our margin for a real change is twice that. Without the refined run, what the guests add in the main method moved by a median 0.2% of the clean boundary's resistance, and by at most 3%, in 51 cells of 19 cases. A null test at copper's coherent twin was then 3.6% off, so without that run the margin is 7% at a boundary that reflects under a tenth.", "lab_check": "We found no usable measurement of what a known amount of an impurity adds to a boundary's resistance. On elemental metals' clean boundaries this method missed its lab check, as in earlier studies, since real polycrystals resisted up to several times as much.", "doubts": ["Some of these results are doubtful; see the notes after them."], "the_dilute_site": {"about": "In r²SCAN, PBEsol and RPBE, on r²SCAN's structures, scaled to each method's lattice, at a fixed length and at 0 K. A negative energy favours the boundary over the guest's lowest site in the bulk. In 20 tests, twice the area moved such an energy by about 0.04 eV on average (3 to 6% of the mean size), and by 0.2 eV at most. The lab check above isn't of these energies.", "sort": "in place of Ir", "distance_from_the_boundary's_plane_A": 1.54, "segregation_energy_eV": {"r²SCAN": -1.67, "PBEsol": -1.57, "RPBE": -1.54}}, "by_coverage": [{"guests_per_nm2": 0.8, "guests'_spacing_along_their_rows_and_between_those_A": [10.9, 11.5], "doubts": ["Some of these results are doubtful; see the notes after them."], "results": {"r²SCAN": {"specific_resistance_fOhm_m2": 0.553, "conductance_per_fOhm_m2": 0.9596, "perfect_crystal's_ballistic_conductance_per_fOhm_m2": 2.04, "percent_of_channels_reflected": 53.0, "program's_estimate_of_the_k_sum's_error_in_the_conductance_percent": 0.6}, "PBEsol": {"specific_resistance_fOhm_m2": 0.548, "conductance_per_fOhm_m2": 0.9679, "perfect_crystal's_ballistic_conductance_per_fOhm_m2": 2.06, "percent_of_channels_reflected": 53.0, "program's_estimate_of_the_k_sum's_error_in_the_conductance_percent": 0.8}, "LAK": {"specific_resistance_fOhm_m2": 0.571, "conductance_per_fOhm_m2": 0.9364, "perfect_crystal's_ballistic_conductance_per_fOhm_m2": 2.01, "percent_of_channels_reflected": 53.5, "program's_estimate_of_the_k_sum's_error_in_the_conductance_percent": 0.6}, "PBEsol+SOC": {"no_result": "It ran out of memory."}}, "clean_boundary's_specific_resistance_fOhm_m2": {"r²SCAN": 0.55, "PBEsol": 0.543, "LAK": 0.57, "PBEsol+SOC": 0.584}, "added_resistance_fOhm_m2": {"r²SCAN": 0.003, "PBEsol": 0.005, "LAK": 0.001}, "added_as_percent_of_the_clean": {"r²SCAN": 0, "PBEsol": 1, "LAK": 0}, "agreement": "The change is within our margin of 3% in every method.", "in_r²SCAN": {"guest's_neighbours_within_1.25_times_its_shortest_bonds_A": {"Ir": [2.06, 2.52]}, "widening_over_the_clean_boundary_A": 0.0, "grains'_slide_from_the_start_A": 0.0, "largest_change_in_a_distance_under_3.5_A_from_the_start_A": 0.03, "guest's_Bader_charge_e": -0.65}, "notes_on_the_results": {"doubts": ["In r²SCAN and PBEsol and LAK this cell or the clean one lacks the second, refined self-consistent run, so their difference is less sure."]}}, {"guests_per_nm2": 3.19, "guests'_spacing_along_their_rows_and_between_those_A": [2.7, 11.5], "doubts": ["Some of these results are doubtful; see the notes after them."], "results": {"r²SCAN": {"specific_resistance_fOhm_m2": 0.729, "conductance_per_fOhm_m2": 0.822, "perfect_crystal's_ballistic_conductance_per_fOhm_m2": 2.05, "percent_of_channels_reflected": 59.9, "program's_estimate_of_the_k_sum's_error_in_the_conductance_percent": 0.6}, "PBEsol": {"specific_resistance_fOhm_m2": 0.719, "conductance_per_fOhm_m2": 0.8309, "perfect_crystal's_ballistic_conductance_per_fOhm_m2": 2.06, "percent_of_channels_reflected": 59.7, "program's_estimate_of_the_k_sum's_error_in_the_conductance_percent": 0.7}, "LAK": {"specific_resistance_fOhm_m2": 0.757, "conductance_per_fOhm_m2": 0.7987, "perfect_crystal's_ballistic_conductance_per_fOhm_m2": 2.02, "percent_of_channels_reflected": 60.5, "program's_estimate_of_the_k_sum's_error_in_the_conductance_percent": 0.7}, "PBEsol+SOC": {"specific_resistance_fOhm_m2": 0.742, "conductance_per_fOhm_m2": 0.7966, "perfect_crystal's_ballistic_conductance_per_fOhm_m2": 1.95, "percent_of_channels_reflected": 59.1, "program's_estimate_of_the_k_sum's_error_in_the_conductance_percent": 0.8}}, "clean_boundary's_specific_resistance_fOhm_m2": {"r²SCAN": 0.55, "PBEsol": 0.543, "LAK": 0.57, "PBEsol+SOC": 0.584}, "added_resistance_fOhm_m2": {"r²SCAN": 0.179, "PBEsol": 0.176, "LAK": 0.188, "PBEsol+SOC": 0.158}, "added_as_percent_of_the_clean": {"r²SCAN": 33, "PBEsol": 32, "LAK": 33, "PBEsol+SOC": 27}, "agreement": "All 4 methods with a value have it raise the resistance, by 27% to 33%.", "in_r²SCAN": {"guest's_neighbours_within_1.25_times_its_shortest_bonds_A": {"Ir": [2.1, 2.28], "F": [2.72, 2.72]}, "widening_over_the_clean_boundary_A": 0.01, "grains'_slide_from_the_start_A": 0.11, "largest_change_in_a_distance_under_3.5_A_from_the_start_A": 0.33, "guest's_Bader_charge_e": -0.62}, "notes_on_the_results": {"doubts": ["In r²SCAN and PBEsol and LAK and PBEsol+SOC this cell or the clean one lacks the second, refined self-consistent run, so their difference is less sure."]}}], "the_boundary": {"about": "In r²SCAN, for the clean boundary in the periodic bicrystal. A bond joins atoms within 3.28 Å. An atom is disturbed if its neighbours lie, as a root mean square, over a tenth of the shortest bond from their places in either grain.", "lattice_constants_A": [3.845, 3.845, 3.845], "energy_J_m2": 1.63, "excess_volume_A3_per_A2": 0.31, "repeat's_area_A2": 31.4, "the_boundary's_plane_is": "no mirror or glide plane", "disturbed_atoms_per_nm2": 38.3, "net_bonds_missing_per_nm2": 19.1, "shortest_distances_A": {"bicrystal": {"Ir–Ir": 2.56}, "bulk": {"Ir–Ir": 2.72}}}, "structure_at_3.19_guests_per_nm2": {"guest's_place_among_the_atoms_between_counted_from_0": 22, "repeat_in_the_plane_A": [[2.7188, 0.0, 0.0], [0.0, 11.5349, 0.0]], "lower_crystal": {"fills_the_heights_below_A": 0.012, "vectors_A": [[-2.7188, 0.0, 0.0], [0.0, -11.5349, 0.0], [1.3594, -4.4858, 0.4531]], "atoms_A": [["Ir", 2.039, 1.346, 5.677]]}, "atoms_between_A": [["Ir", 2.039, 9.033, 0.25], ["Ir", 0.68, 4.551, 0.692], ["Ir", 2.039, 0.05, 1.139], ["Ir", 0.68, 7.116, 1.612], ["Ir", 2.039, 2.62, 2.031], ["Ir", 0.68, 9.675, 2.539], ["Ir", 2.039, 5.19, 2.95], ["Ir", 0.68, 0.695, 3.379], ["Ir", 2.039, 7.759, 3.897], ["Ir", 0.68, 3.254, 4.277], ["Ir", 2.039, 10.303, 4.807], ["Ir", 0.68, 5.828, 5.211], ["Ir", 2.039, 1.29, 5.64], ["Ir", 0.68, 8.411, 6.195], ["Ir", 2.039, 3.909, 6.5], ["Ir", 0.68, 10.947, 7.088], ["Ir", 2.039, 6.484, 7.517], ["Ir", 0.68, 1.955, 7.792], ["Ir", 2.04, 9.068, 8.544], ["Ir", 0.68, 4.488, 8.681], ["Ir", 0.68, 7.039, 9.784], ["Ir", 2.039, 2.559, 9.964], ["F", 2.04, 0.47, 10.199], ["Ir", 0.68, 9.319, 11.032], ["Ir", 0.68, 4.787, 11.195], ["Ir", 2.039, 6.965, 12.154], ["Ir", 0.68, 2.183, 12.186], ["Ir", 2.04, 11.256, 12.348], ["Ir", 2.04, 4.243, 13.359], ["Ir", 0.68, 8.828, 13.668], ["Ir", 2.04, 1.691, 14.32], ["Ir", 0.68, 6.252, 14.541], ["Ir", 2.04, 10.712, 14.98], ["Ir", 0.68, 3.65, 15.59], ["Ir", 2.04, 8.142, 15.924], ["Ir", 0.68, 1.051, 16.503], ["Ir", 2.04, 5.579, 16.857], ["Ir", 0.68, 10.046, 17.299], ["Ir", 2.04, 2.993, 17.827], ["Ir", 0.68, 7.498, 18.208], ["Ir", 2.04, 0.42, 18.724], ["Ir", 0.68, 4.929, 19.13], ["Ir", 2.04, 9.405, 19.58], ["Ir", 0.68, 2.35, 20.073], ["Ir", 2.04, 6.841, 20.486], ["Ir", 0.68, 11.315, 20.967], ["Ir", 2.04, 4.278, 21.405], ["Ir", 0.68, 8.755, 21.852], ["Ir", 2.04, 1.703, 22.32], ["Ir", 0.68, 6.194, 22.757], ["Ir", 2.04, 10.673, 23.222]], "upper_crystal": {"fills_the_heights_above_A": 23.445, "vectors_A": [[2.7188, 0.0, 0.0], [0.0, 11.5349, 0.0], [-1.3594, 4.4858, 0.4531]], "atoms_A": [["Ir", 0.68, 10.032, 17.327]]}}, "notes_on_the_results": {"doubts": ["Few or none of the search's random starts led straight to this form, so a lower one may well exist."]}, "run_times": ["r²SCAN relaxation between two leads, in our DFT code (81 atoms): 20 s on one H200.", "r²SCAN relaxation of a bicrystal and its third vector, in our DFT code, 2 runs (200 atoms): 287 to 1,239 s each on 32 vCPUs (AMD EPYC, AMD EPYC 9755).", "r²SCAN relaxation between two leads, in our DFT code, in which at least one calculation stopped for want of memory: 550 s on 32 vCPUs (AMD EPYC).", "r²SCAN relaxation between two leads, in our DFT code (324 atoms): 71 s on one H100.", "r²SCAN transmission in our DFT code (468 atoms): 2,901 s on one H100.", "PBEsol transmission in our DFT code (468 atoms): 2,892 s on one H100.", "LAK transmission in our DFT code (468 atoms): 3,867 s on one H100.", "transmission in our DFT code, with no result as it ran out of memory, 3 runs: 50 to 52 s each on one H100.", "PBEsol+SOC transmission in our DFT code, in which at least one calculation stopped for want of memory, 3 runs: 2 to 3 s each on 32 vCPUs (AMD EPYC).", "r²SCAN transmission in our DFT code, 2 runs (117 atoms): 1,799 to 2,812 s each on 32 vCPUs (Intel Xeon).", "PBEsol transmission in our DFT code, 2 runs (117 atoms): 1,024 to 1,155 s each on 32 vCPUs (AMD EPYC, AMD EPYC 9755).", "LAK transmission in our DFT code, 2 runs (117 atoms): 1,402 to 1,758 s each on 32 vCPUs (AMD EPYC 9755, Intel Xeon).", "PBEsol+SOC transmission in our DFT code, 2 runs (117 atoms): 291 to 509 s each on one H100.", "r²SCAN relaxation of a bicrystal and its third vector, in our DFT code, 2 runs (50 atoms): 148 to 373 s each on 16 vCPUs (AMD EPYC 9755, Intel Xeon).", "r²SCAN relaxation between two leads, in our DFT code (81 atoms): 573 s on 32 vCPUs (AMD EPYC 9755)."]}